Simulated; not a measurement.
{"material": "amorphous Hf₀.₉Ti₀.₁O₂ on monolayer MoS₂", "family": "amorphous insulators on monolayer channels", "design": {"channel": "MoS2", "host": "Hf", "guest": "Ti", "share": 0.1, "nitrogen": 0}, "what": "one periodic stack of amorphous Hf₀.₉Ti₀.₁O₂ and monolayer MoS₂, with two interfaces", "formula": "Hf33Mo12Ti4H8O78S24", "method": "A stack is periodic, with one perfect trigonal prismatic sheet of 12 formula units between the two faces of a film of the insulator. The film was melted and quenched alone by the learned potential PET-MAD, with every mass set to 25 u, and four hydrogens on each face, which extra anions balance (two H₂O in an oxide). Restraints kept it within 21 Å, the anions apart, and each hydrogen on an anion near its face. That potential, with D3's dispersion, laid the sheet on the film and set the stack's height. Then r²SCAN+rVV10 relaxed its atoms for up to about eight steps at Γ, and r²SCAN at one other k-point lined up the sheet and the film's middle by the potentials at their atoms. The insulator's edges are medians over 6 cells of the glass alone, which PET-MAD quenched and r²SCAN relaxed. They are from PBE0 with 1/ε∞ of exact exchange, in one snapshot of PET-MAD's zero-point and 300 K vibrations. The sheet is cut from the 2H crystal, as r²SCAN+rVV10 relaxes that. Its edges are the free sheet's in HSE06, each moved as spin–orbit coupling moves r²SCAN's. The code is our DFT code, but for the crystal, the spin–orbit shifts and the glass's ε∞, which are VASP's.", "check_against_measurements": {"summary": "This method failed its check, against 20 barriers for holes by photoemission on MoS₂ and WS₂ of one or more layers. A change of insulator was 1.31 eV off (root mean square), where 0.5 was allowed and predicting no change gives 1.28. The values were 1.0 eV off, and the worst, one each of TiO₂ and ZnO, 2.5 eV. Three changes of channel on silica were 0.95 eV off, against 0.57. Six conduction edges by internal photoemission were from 0.4 eV too low to 1.4 eV too high. These figures are from before hydrogen was tethered to the anions in the melt. The channel's gap, which the barrier for electrons subtracts, is unchecked, as are the density, the permittivity and the bonds.", "properties": {}}, "caveats": ["The barriers rest on the dipoles of the film's faces, which the potential and the assumed amount of hydrogen set, and the standard errors leave that out. The potential feels no long-range field, and nothing keeps a film unpolarised. So a stack's barriers are for the film's middle, between faces whose own can differ by 2 eV. An insulator that is grown on a sheet may meet it quite differently, and its screening of the sheet's gap isn't included.", "A stack has a gap if r²SCAN gives it over 0.3 eV at its one k-point. The others are averaged in, and the mean is unsound if they are the majority.", "By our own rule, a cell is partly crystallised if its cations' strongest Bragg peak is over half a perfect crystal's. Glassy ones have 0.15 to 0.4 of it, and some lie between.", "The hybrid's gaps of these glasses can miss those of real films by about 2 eV either way. Silica's is 9.9 eV against a measured 8.9 (Afanas'ev and Stesmans, 2000).", "The quick quench leaves defects in some films, such as molecules of water, or silicon with under four anions."], "against_photoemission": "This very pair wasn't compared. In the check's HfO₂ on multilayer MoS₂, the barrier for holes is 0.19 eV above the median of 2 series of measurements (whose values span 0.2 eV). This design may miss by another amount.", "this_stack": {"electron_barrier_ev": 1.6, "hole_barrier_ev": 2.138, "r2scan_gap_at_one_k_point_ev": 2.11}, "mean_of_all_stacks": {"electron_barrier_ev": 1.972, "hole_barrier_ev": 1.765, "percent_with_a_gap": 100.0}, "partly_crystallised": false, "strongest_bragg_peak_of_the_cations": 0.321, "closest_pair_across_without_hydrogen": {"atoms": "S–O", "angstrom": 2.84}, "hydrogens_on_no_anion": 0, "oxygens_with_two_or_more_hydrogens": 0, "quench_ps": 13.8, "structure_from_learned_potential": {"lattice_angstrom": [[11.0, 0.0, 0.0], [-5.5, 9.526, 0.0], [0.0, 0.0, 24.328]], "sites_fractional": [["Mo", 0.1866, 0.6985, 0.0672], ["S", 0.854, 0.3661, 0.0041], ["S", 0.854, 0.3671, 0.1322], ["Mo", 0.3532, 0.0326, 0.0673], ["S", 0.0199, 0.6994, 0.0036], ["S", 0.0207, 0.7002, 0.1315], ["Mo", 0.1859, 0.1976, 0.0678], ["S", 0.8534, 0.8665, 0.0042], ["S", 0.8539, 0.8664, 0.1311], ["Mo", 0.355, 0.5317, 0.0672], ["S", 0.0196, 0.1983, 0.004], ["S", 0.021, 0.1992, 0.1322], ["Mo", 0.5198, 0.8649, 0.0679], ["S", 0.1871, 0.5314, 0.0034], ["S", 0.1893, 0.5326, 0.1303], ["Mo", 0.5216, 0.367, 0.0665], ["S", 0.1862, 0.032, 0.0035], ["S", 0.1872, 0.0323, 0.1315], ["Mo", 0.6869, 0.6988, 0.0678], ["S", 0.3524, 0.3633, 0.0039], ["S", 0.3548, 0.3649, 0.1309], ["Mo", 0.8538, 0.033, 0.0681], ["S", 0.5216, 0.6998, 0.004], ["S", 0.5201, 0.6985, 0.1318], ["Mo", 0.6867, 0.1993, 0.0677], ["S", 0.3535, 0.8655, 0.0037], ["S", 0.352, 0.8644, 0.1313], ["Mo", 0.8533, 0.5334, 0.0678], ["S", 0.5209, 0.1988, 0.003], ["S", 0.5212, 0.2029, 0.1297], ["Mo", 0.0205, 0.8662, 0.0676], ["S", 0.6882, 0.5342, 0.0032], ["S", 0.6863, 0.5324, 0.1314], ["Mo", 0.0208, 0.3649, 0.0679], ["S", 0.6867, 0.0318, 0.0042], ["S", 0.6859, 0.0327, 0.1318], ["O", 0.6074, 0.631, 0.4515], ["Hf", 0.5703, 0.4639, 0.662], ["Hf", 0.9755, 0.2425, 0.5451], ["O", 0.4112, 0.7733, 0.8896], ["O", 0.0676, 0.1456, 0.7078], ["O", 0.4215, 0.6211, 0.5207], ["O", 0.1295, 0.1024, 0.8164], ["O", 0.7655, 0.1589, 0.5309], ["O", 0.4393, 0.3062, 0.8306], ["O", 0.7179, 0.6558, 0.696], ["Hf", 0.3919, 0.0994, 0.5207], ["O", 0.532, 0.5703, 0.6027], ["Hf", 0.2673, 0.6888, 0.5075], ["O", 0.2887, 0.7089, 0.5967], ["O", 0.8251, 0.5966, 0.4387], ["Hf", 0.2381, 0.3346, 0.7072], ["Hf", 0.4219, 0.5986, 0.4223], ["O", 0.6729, 0.952, 0.3013], ["O", 0.3857, 0.3847, 0.4801], ["Hf", 0.0273, 0.9439, 0.5619], ["Hf", 0.3712, 0.1303, 0.65], ["Hf", 0.6281, 0.4607, 0.4767], ["O", 0.5512, 0.1165, 0.3356], ["O", 0.1485, 0.9073, 0.7799], ["Hf", 0.0242, 0.95, 0.3128], ["O", 0.0016, 0.1259, 0.2913], ["O", 0.1057, 0.6818, 0.4499], ["Hf", 0.0714, 0.4748, 0.3926], ["O", 0.2815, 0.735, 0.7655], ["Hf", 0.8474, 0.1193, 0.3362], ["Hf", 0.0968, 0.5237, 0.6233], ["Hf", 0.3254, 0.1125, 0.8046], ["O", 0.0987, 0.3133, 0.3672], ["O", 0.0103, 0.8322, 0.3817], ["O", 0.0146, 0.7522, 0.5789], ["O", 0.1433, 0.8496, 0.2901], ["O", 0.7321, 0.4461, 0.2792], ["O", 0.8614, 0.3071, 0.3941], ["O", 0.8654, 0.2794, 0.2842], ["Hf", 0.8225, 0.7812, 0.4232], ["O", 0.2507, 0.0967, 0.4676], ["O", 0.4174, 0.2761, 0.2999], ["O", 0.8278, 0.8247, 0.5997], ["Hf", 0.3588, 0.4295, 0.5589], ["O", 0.219, 0.5179, 0.4526], ["Hf", 0.8909, 0.7004, 0.6465], ["O", 0.7795, 0.413, 0.5127], ["Hf", 0.9389, 0.6254, 0.5085], ["Hf", 0.3498, 0.0539, 0.2942], ["O", 0.3526, 0.3177, 0.6343], ["O", 0.2487, 0.4271, 0.2522], ["O", 0.0348, 0.6314, 0.6763], ["O", 0.069, 0.5556, 0.5393], ["O", 0.5704, 0.8379, 0.6737], ["O", 0.0554, 0.2217, 0.4752], ["Hf", 0.7072, 0.3031, 0.5842], ["Hf", 0.4194, 0.4721, 0.8141], ["O", 0.7446, 0.6227, 0.5312], ["O", 0.1936, 0.0885, 0.2643], ["Hf", 0.6392, 0.9862, 0.4851], ["Hf", 0.1744, 0.8941, 0.4312], ["O", 0.548, 0.1215, 0.4683], ["Ti", 0.8986, 0.4501, 0.2747], ["O", 0.9914, 0.8542, 0.4863], ["Ti", 0.6718, 0.7679, 0.3064], ["O", 0.1713, 0.4009, 0.5726], ["Hf", 0.6607, 0.7915, 0.7346], ["Hf", 0.6535, 0.7361, 0.5472], ["Hf", 0.4409, 0.8408, 0.8152], ["O", 0.2289, 0.3723, 0.787], ["O", 0.8574, 0.8984, 0.7593], ["O", 0.851, 0.8322, 0.2622], ["O", 0.563, 0.6035, 0.2714], ["O", 0.429, 0.0143, 0.8201], ["O", 0.5281, 0.7329, 0.3596], ["O", 0.0439, 0.8784, 0.6844], ["O", 0.5219, 0.6872, 0.7926], ["O", 0.1777, 0.1143, 0.3685], ["Ti", 0.1913, 0.7117, 0.2981], ["Ti", 0.0389, 0.9928, 0.7455], ["O", 0.448, 0.8074, 0.4457], ["O", 0.9931, 0.5561, 0.3342], ["O", 0.6824, 0.0384, 0.4032], ["O", 0.2463, 0.6351, 0.3555], ["O", 0.3754, 0.8433, 0.2865], ["O", 0.3417, 0.9354, 0.6745], ["Hf", 0.6559, 0.2246, 0.3997], ["O", 0.5058, 0.0801, 0.5906], ["O", 0.8567, 0.9387, 0.3656], ["O", 0.4082, 0.5274, 0.8907], ["O", 0.5714, 0.2767, 0.6585], ["O", 0.7629, 0.4965, 0.6233], ["Hf", 0.1786, 0.8008, 0.7215], ["O", 0.4579, 0.4553, 0.7275], ["O", 0.2922, 0.889, 0.506], ["O", 0.5721, 0.8767, 0.5575], ["Hf", 0.2149, 0.2551, 0.4287], ["O", 0.5239, 0.312, 0.544], ["O", 0.7221, 0.6642, 0.3528], ["O", 0.366, 0.4241, 0.3729], ["O", 0.1884, 0.4677, 0.6781], ["Hf", 0.5848, 0.4617, 0.3195], ["O", 0.9927, 0.0979, 0.5798], ["O", 0.0988, 0.5682, 0.241], ["O", 0.9052, 0.344, 0.6079], ["O", 0.5971, 0.3713, 0.3992], ["O", 0.4438, 0.0692, 0.2258], ["O", 0.3159, 0.1534, 0.7254], ["O", 0.2398, 0.0573, 0.5826], ["O", 0.7538, 0.8855, 0.4841], ["O", 0.6407, 0.9511, 0.7799], ["Hf", 0.2189, 0.2712, 0.303], ["Hf", 0.461, 0.8796, 0.6226], ["Hf", 0.4914, 0.8972, 0.3579], ["O", 0.3216, 0.9354, 0.3766], ["H", 0.5039, 0.0291, 0.2245], ["H", 0.8539, 0.8487, 0.2228], ["H", 0.1467, 0.5116, 0.2382], ["H", 0.3446, 0.5028, 0.2477], ["H", 0.1392, 0.1959, 0.8164], ["H", 0.6882, 0.0494, 0.7723], ["H", 0.409, 0.6849, 0.8979], ["H", 0.387, 0.4681, 0.9224]]}, "structure_after_r2scan": {"lattice_angstrom": [[11.0, 0.0, 0.0], [-5.5, 9.526, 0.0], [0.0, 0.0, 24.328]], "sites_fractional": [["Mo", 0.2323, 0.738, 0.068], ["S", 0.9, 0.4055, 0.0054], ["S", 0.898, 0.405, 0.1338], ["Mo", 0.3998, 0.0722, 0.0686], ["S", 0.065, 0.7383, 0.0044], ["S", 0.0668, 0.7392, 0.133], ["Mo", 0.2315, 0.2372, 0.0696], ["S", 0.8993, 0.9057, 0.0049], ["S", 0.8996, 0.906, 0.1326], ["Mo", 0.3998, 0.5719, 0.0687], ["S", 0.0659, 0.2388, 0.0052], ["S", 0.0652, 0.2378, 0.1339], ["Mo", 0.5654, 0.9045, 0.0682], ["S", 0.232, 0.5703, 0.0044], ["S", 0.2351, 0.5735, 0.1323], ["Mo", 0.5672, 0.4053, 0.0689], ["S", 0.2326, 0.0721, 0.0046], ["S", 0.2337, 0.0711, 0.1331], ["Mo", 0.7322, 0.7382, 0.069], ["S", 0.3987, 0.4027, 0.006], ["S", 0.4, 0.4049, 0.1333], ["Mo", 0.8989, 0.0726, 0.069], ["S", 0.5663, 0.7381, 0.0043], ["S", 0.5656, 0.7388, 0.133], ["Mo", 0.7321, 0.2384, 0.0689], ["S", 0.399, 0.9056, 0.004], ["S", 0.3983, 0.9033, 0.1318], ["Mo", 0.8992, 0.5725, 0.0692], ["S", 0.5666, 0.2388, 0.0043], ["S", 0.5666, 0.2395, 0.1327], ["Mo", 0.0666, 0.9053, 0.0688], ["S", 0.733, 0.5722, 0.0047], ["S", 0.7325, 0.5722, 0.1335], ["Mo", 0.0665, 0.4051, 0.0697], ["S", 0.7326, 0.0722, 0.0044], ["S", 0.7308, 0.071, 0.1331], ["O", 0.5873, 0.6075, 0.4392], ["Hf", 0.5578, 0.4509, 0.6614], ["Hf", 0.9589, 0.228, 0.5447], ["O", 0.4062, 0.7658, 0.889], ["O", 0.0571, 0.1308, 0.7075], ["O", 0.4094, 0.6074, 0.519], ["O", 0.1184, 0.0918, 0.8163], ["O", 0.7479, 0.1444, 0.5309], ["O", 0.4282, 0.297, 0.83], ["O", 0.7059, 0.6423, 0.6955], ["Hf", 0.3755, 0.0854, 0.5203], ["O", 0.5155, 0.5577, 0.6038], ["Hf", 0.253, 0.6744, 0.5076], ["O", 0.2746, 0.6934, 0.5968], ["O", 0.8101, 0.5845, 0.4382], ["Hf", 0.227, 0.3202, 0.7072], ["Hf", 0.4041, 0.5874, 0.4189], ["O", 0.6654, 0.9443, 0.3024], ["O", 0.3682, 0.3684, 0.4797], ["Hf", 0.0168, 0.9321, 0.5607], ["Hf", 0.3595, 0.1181, 0.6499], ["Hf", 0.6088, 0.4505, 0.4749], ["O", 0.5392, 0.1066, 0.3365], ["O", 0.1377, 0.8968, 0.7806], ["Hf", 0.0105, 0.9377, 0.3133], ["O", 0.9887, 0.1134, 0.291], ["O", 0.0892, 0.6674, 0.4497], ["Hf", 0.0551, 0.4636, 0.3929], ["O", 0.2698, 0.722, 0.7661], ["Hf", 0.8419, 0.1116, 0.339], ["Hf", 0.0826, 0.5084, 0.623], ["Hf", 0.3151, 0.1025, 0.8051], ["O", 0.0758, 0.2961, 0.3673], ["O", 0.9952, 0.8188, 0.3819], ["O", 0.9975, 0.7393, 0.5785], ["O", 0.1309, 0.8375, 0.2912], ["O", 0.7203, 0.4339, 0.2772], ["O", 0.8475, 0.2987, 0.3963], ["O", 0.8544, 0.2696, 0.2856], ["Hf", 0.8044, 0.767, 0.4234], ["O", 0.2291, 0.0804, 0.4693], ["O", 0.4043, 0.2669, 0.3008], ["O", 0.8202, 0.8155, 0.6028], ["Hf", 0.3454, 0.4193, 0.5578], ["O", 0.2022, 0.5041, 0.4525], ["Hf", 0.8812, 0.6861, 0.6481], ["O", 0.7616, 0.4023, 0.5118], ["Hf", 0.9214, 0.6124, 0.5082], ["Hf", 0.3379, 0.0447, 0.2952], ["O", 0.3398, 0.3044, 0.6343], ["O", 0.2346, 0.4154, 0.2516], ["O", 0.0239, 0.6184, 0.6763], ["O", 0.0534, 0.5445, 0.5393], ["O", 0.5624, 0.8188, 0.6669], ["O", 0.0336, 0.2062, 0.4741], ["Hf", 0.692, 0.2899, 0.5827], ["Hf", 0.4077, 0.4617, 0.813], ["O", 0.7176, 0.6161, 0.5274], ["O", 0.1805, 0.0761, 0.2654], ["Hf", 0.6223, 0.9696, 0.4842], ["Hf", 0.1582, 0.8788, 0.4307], ["O", 0.5313, 0.1079, 0.4683], ["Ti", 0.8877, 0.4382, 0.2735], ["O", 0.9741, 0.8383, 0.4861], ["Ti", 0.656, 0.7547, 0.3041], ["O", 0.156, 0.3868, 0.571], ["Hf", 0.6495, 0.7802, 0.7324], ["Hf", 0.644, 0.7351, 0.5572], ["Hf", 0.4318, 0.8303, 0.8142], ["O", 0.2174, 0.3619, 0.7865], ["O", 0.8437, 0.8853, 0.76], ["O", 0.839, 0.8259, 0.2608], ["O", 0.5465, 0.5873, 0.2705], ["O", 0.4175, 0.0021, 0.8187], ["O", 0.5129, 0.7212, 0.3562], ["O", 0.0322, 0.8641, 0.686], ["O", 0.511, 0.678, 0.79], ["O", 0.1651, 0.1034, 0.3688], ["Ti", 0.1802, 0.7008, 0.298], ["Ti", 0.0264, 0.9791, 0.7465], ["O", 0.4344, 0.7963, 0.4439], ["O", 0.9799, 0.5443, 0.3332], ["O", 0.6715, 0.0293, 0.4039], ["O", 0.2332, 0.6214, 0.3556], ["O", 0.364, 0.835, 0.2869], ["O", 0.3285, 0.9219, 0.6756], ["Hf", 0.6419, 0.2133, 0.4009], ["O", 0.4879, 0.0657, 0.5906], ["O", 0.8507, 0.9352, 0.3693], ["O", 0.3959, 0.519, 0.8892], ["O", 0.5606, 0.2648, 0.6578], ["O", 0.7497, 0.4873, 0.6201], ["Hf", 0.1663, 0.7882, 0.7229], ["O", 0.4467, 0.442, 0.7274], ["O", 0.2769, 0.8744, 0.5058], ["O", 0.5475, 0.8623, 0.5559], ["Hf", 0.1966, 0.2412, 0.4289], ["O", 0.5064, 0.2981, 0.5435], ["O", 0.7171, 0.6598, 0.3483], ["O", 0.3399, 0.4069, 0.3727], ["O", 0.1744, 0.45, 0.6767], ["Hf", 0.5766, 0.4508, 0.3182], ["O", 0.9744, 0.0813, 0.5782], ["O", 0.0872, 0.5576, 0.2403], ["O", 0.8902, 0.332, 0.6069], ["O", 0.5846, 0.36, 0.3975], ["O", 0.4393, 0.0735, 0.2274], ["O", 0.3073, 0.143, 0.7258], ["O", 0.2245, 0.0421, 0.5837], ["O", 0.7297, 0.8629, 0.4856], ["O", 0.6238, 0.9413, 0.7725], ["Hf", 0.205, 0.26, 0.3031], ["Hf", 0.4438, 0.8658, 0.6229], ["Hf", 0.4821, 0.8893, 0.3571], ["O", 0.3085, 0.9248, 0.3768], ["H", 0.5126, 0.0497, 0.2282], ["H", 0.8498, 0.8631, 0.2237], ["H", 0.135, 0.5011, 0.2364], ["H", 0.3312, 0.4885, 0.2455], ["H", 0.1265, 0.1846, 0.8167], ["H", 0.6784, 0.0415, 0.7695], ["H", 0.4002, 0.6755, 0.8976], ["H", 0.3854, 0.4672, 0.9226]]}, "definitions": "The barrier for holes is the channel's valence edge less the insulator's, and that for electrons is the insulator's conduction edge less the channel's. By our own rule, the glass's valence edge passes over one filled level for every 20 anions, which in oxides usually puts it 0.2 to 0.7 eV under the highest, and with nitrogen can put it further. Its conduction edge passes over up to as many empty levels that are spread over fewer than ten atoms.", "run_times": ["r²SCAN and HSE06 on the channel in our DFT code, 2 runs (3 to 12 atoms): 8 to 30 s each on 16 vCPUs (AMD EPYC, Intel Xeon).", "melt, quench and vibrations of the glass with PET-MAD, 6 runs (99 atoms): 1,401 to 1,451 s each on 4 vCPUs (AMD EPYC).", "r²SCAN relaxation of the glass in our DFT code, 6 runs (99 atoms): 182 to 562 s each on 16 vCPUs (AMD EPYC).", "levels of the glass in our DFT code, once with HSE06 and twice with dielectric-dependent PBE0, 6 runs (99 atoms): 435 to 839 s each on 16 vCPUs (AMD EPYC, Intel Xeon).", "melt and quench of the film with PET-MAD, 16 runs (123 atoms): 1,902 to 2,553 s each on 4 vCPUs (AMD EPYC).", "relaxation of the sheet on the film with PET-MAD and D3, 16 runs (159 atoms): 427 to 635 s each on 4 vCPUs (AMD EPYC).", "r²SCAN+rVV10 relaxation of the stack in our DFT code, 16 runs (159 atoms): 98 to 175 s each on 16 vCPUs (AMD EPYC, Intel Xeon)."]}